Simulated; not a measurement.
{"formula": "ScHfV2O6", "space_group": "P1", "property": "electric field gradients and quadrupole couplings", "method": {"name": "r²SCAN+U (U = 1 eV on V)", "program": "dft", "known_error": "In our tests on 74 crystals, none a known magnet or with a U, 83 quadrupole couplings lay typically 10% from the measured ones, but small ones can be far off, and in four salts with nearly degenerate d orbitals Fe's Mössbauer splittings were mostly 1.6 to 3 times too large."}, "notes": ["The gradients are for atoms at rest. Vzz is the tensor's principal value of largest size. A coupling is the size of eQVzz/h, for the isotope's tabulated quadrupole moment Q (Stone, IAEA, INDC(NDS)-0833, 2021). A site's number counts its element's sites in the structure's order.", "Spin–orbit coupling is left out, which can move the gradients at and beside Hf. In our tests it moved some heavy elements' by next to nothing, and Bi's in Bi₂Se₃ by over half.", "The gradients are those of the magnetic state, whose order, uneven filling of the orbitals or slight distortion can give a site a gradient or an asymmetry that the structure's symmetry forbids. Where it makes a site's atoms differ, the largest is given. An NQR line leaves out the hyperfine field of that order, which would split it.", "The remaining notes are on the crystal's structure and ground state.", "In our tests on oxides, the gap in r²SCAN with a U missed measured ones by 0.5 eV on average, and was about as often too wide as too narrow.", "r²SCAN+U can choose the wrong magnetic order, or give one to a crystal that really has none.", "With a U, an order of the d orbitals can distort a crystal far more than it really does."], "caution": "Some of these results are doubtful; see the notes after them.", "structure": {"cell": {"a": 5.227, "b": 5.241, "c": 5.587, "alpha": 117.38, "beta": 90.04, "gamma": 119.63}, "sites": [["Sc", "1a", 0, 0, 0], ["Hf", "1a", 0.5024, 0.9967, 0.4991], ["V", "1a", 0.2998, 0.5909, 0.8895], ["V", "1a", 0.7986, 0.5872, 0.3863], ["O", "1a", 0.1001, 0.7773, 0.1758], ["O", "1a", 0.1998, 0.7716, 0.6842], ["O", "1a", 0.3936, 0.4885, 0.1779], ["O", "1a", 0.5789, 0.4778, 0.6863], ["O", "1a", 0.6911, 0.0812, 0.1833], ["O", "1a", 0.8993, 0.0932, 0.6825]], "relaxed_in": "r²SCAN+U (U = 1 eV on V)", "starting_structure": "a calculated one from the Alexandria database"}, "values": {"sites": {"Sc": {"Vzz_1e21_V_per_m2": 2.32, "asymmetry": 0.27, "isotope": "45Sc", "quadrupole_coupling_size_MHz": 12.3, "highest_NQR_line_MHz": 2.62}, "Hf": {"Vzz_1e21_V_per_m2": 8.55, "asymmetry": 0.28, "isotope": "177Hf", "quadrupole_coupling_size_MHz": 697, "highest_NQR_line_MHz": 148}, "V1": {"Vzz_1e21_V_per_m2": -7.56, "asymmetry": 0.12, "Vzz_axis": "towards a neighbouring O", "isotope": "51V", "quadrupole_coupling_size_MHz": 9.5, "highest_NQR_line_MHz": 2.03}, "V2": {"Vzz_1e21_V_per_m2": -1.24, "asymmetry": 0.45, "Vzz_axis": "towards a neighbouring O", "isotope": "51V", "quadrupole_coupling_size_MHz": 1.56, "highest_NQR_line_MHz": 0.327}, "O1": {"Vzz_1e21_V_per_m2": -2.63, "asymmetry": 0.88, "isotope": "17O", "quadrupole_coupling_size_MHz": 1.63, "highest_NQR_line_MHz": 0.439}, "O2": {"Vzz_1e21_V_per_m2": -2.82, "asymmetry": 0.69, "isotope": "17O", "quadrupole_coupling_size_MHz": 1.75, "highest_NQR_line_MHz": 0.486}, "O3": {"Vzz_1e21_V_per_m2": 2.7, "asymmetry": 0.79, "isotope": "17O", "quadrupole_coupling_size_MHz": 1.67, "highest_NQR_line_MHz": 0.457}, "O4": {"Vzz_1e21_V_per_m2": 2.75, "asymmetry": 0.16, "isotope": "17O", "quadrupole_coupling_size_MHz": 1.7, "highest_NQR_line_MHz": 0.507}, "O5": {"Vzz_1e21_V_per_m2": 2.81, "asymmetry": 0.65, "isotope": "17O", "quadrupole_coupling_size_MHz": 1.74, "highest_NQR_line_MHz": 0.487}, "O6": {"Vzz_1e21_V_per_m2": 3.06, "asymmetry": 0.28, "isotope": "17O", "quadrupole_coupling_size_MHz": 1.89, "highest_NQR_line_MHz": 0.56}}}, "ground_state": {"method": "r²SCAN+U", "program": "dft", "energy_above_hull_meV_per_atom": 36, "magnetic_order": "antiferromagnetic"}, "notes_on_the_results": {"notes": ["By Löwdin's projections, V1's d orbitals hold 3.30 electrons, and dxy + dx²−y² − (dxz + dyz)/2 − dz² is −0.65, with z along the axis of Vzz; V2's d orbitals hold 3.53 electrons, and dxy + dx²−y² − (dxz + dyz)/2 − dz² is −0.06, with z along the axis of Vzz. These counts move charge from anions to cations, so they compare only between sites with like neighbours, and to about 0.03 electron. A positive imbalance makes Vzz more positive, but uneven p orbitals, which aren't counted, often outweigh it.", "Where the asymmetry is near 1, Vzz's sign and axis say little.", "The remaining notes are on the crystal's structure and ground state.", "The crystal's relaxation began in space group R3 with 10 atoms in the primitive cell, and didn't keep that symmetry.", "Against the structure on which the magnetic orders were first compared, the lowest one's relaxation strains the crystal by up to 1.0%.", "The electrons with a U may settle in several states, and this is the lowest that a search found in this cell."]}, "run_times": {"this_property": ["r²SCAN+U single point with electric field gradients (20 atoms, 256 k-points, spin-polarised): 84 s on 16 vCPUs (AMD EPYC).", "r²SCAN+U single point (20 atoms, 256 k-points, spin-polarised): 1.8 min on 16 vCPUs (AMD EPYC).", "Together these used 50 vCPU-minutes."]}}